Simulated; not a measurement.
{"formula": "La2ZnPtO6", "space_group": "R-3", "property": "band gap", "method": {"name": "HSE06, without phonons or spin–orbit coupling, but for the values that name the coupling", "program": "dft", "known_error": "We have no test on such crystals, and in our tests on nine compounds of Pd, Pt or Ir without moments, none an oxide, fluoride or chloride, HSE06 missed the measured gap by 0.3 eV on average, either way."}, "notes": ["If this gap lies between the filled and the empty d levels of Pt, excitations within that shell can absorb light far below it.", "The change that spin–orbit coupling makes to the gap is from HSE06 made self-consistent with it.", "Coordinates of k are in the reciprocal axes of the conventional cell."], "structure": {"cell": {"a": 5.708, "c": 13.307}, "sites": [["La", "6c", 0, 0, 0.2507], ["Zn", "3a", 0, 0, 0], ["Pt", "3b", 0, 0, 0.5], ["O", "18f", 0.0047, 0.4204, 0.2497]], "relaxed_in": "r²SCAN", "starting_structure": "a calculated one, made by putting other elements into a structure from the Materials Project or the Crystallography Open Database and relaxing it with the learned potential PET-OMat"}, "values": {"band_gap_eV": 3.45, "gap_type": "direct", "valence_top_at": "zone-boundary point k = (0, 0.5, 1)", "conduction_bottom_at": "zone-boundary point k = (0, 0.5, 1)", "least_direct_gap_eV": 3.45, "band_gap_with_spin_orbit_eV": 3.46, "least_direct_gap_with_spin_orbit_eV": 3.46}, "ground_state": {"method": "r²SCAN", "program": "dft", "energy_above_hull_meV_per_atom": 12, "band_gap_eV": 2.2, "band_gap_with_spin_orbit_eV": 2.19, "magnetic_order": "none"}, "notes_on_the_results": {"notes": ["The remaining notes are on the crystal's structure and ground state.", "The crystal lies 12 meV per atom above another structure of this formula, one built by analogy with a form of Pr₂ZnPtO₆, in space group P2_1/c."]}, "run_times": {"this_property": ["HSE06 single point (10 atoms, 4×4×4 k-mesh): 9 s on 16 vCPUs (AMD EPYC).", "HSE06 single point with band energies (10 atoms, 3×3×3 k-mesh, bands at 1 k-point): 7 s on 16 vCPUs (AMD EPYC).", "HSE06+SOC single point with band energies (10 atoms, 3×3×3 k-mesh, bands at 1 k-point): 33 s on 16 vCPUs (AMD EPYC).", "Together these used 13 vCPU-minutes."]}}